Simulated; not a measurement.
{"material": "amorphous SiO₂/largely crystalline HfO₂ with an oxide layer of 75% Ti and 25% Hg", "family": "dipole layers between amorphous silica and largely crystalline hafnia", "design": {"dopant": "Ti", "codopant": "Hg", "share": 25}, "added_cations_1e14_per_cm2": {"Hg": 1.81, "Ti": 5.44}, "method": "Learned potentials made this structure. NEP89 quenched the two films, and PET-MAD relaxed them, and then, with every mass set to 25 u, melted the middle of the stack at 5000 K, held it at 3200 K for 4.5 ps, cooled it to 1400 K in 9 ps and then to 100 K, and relaxed it. r²SCAN at 500 eV (PAW, Γ point, dipole correction) then relaxed it for up to 12 steps, towards 0.12 eV/Å. Atoms tagged 0 stayed where the potentials put them, and those tagged 2 moved as one body. The undoped stacks' and crystalline oxides' values were calculated beforehand in the DFT code, with the same PAW files. A threshold shift is the vacuum step of a blank, which is the same stack with a layer of HfO₂, less this stack's.", "check_against_measurements": "This method missed its check: for six elements, differences between mean shifts were 0.32 V off, where 0.25 was allowed and predicting no change gives 0.44. That supports a large change's direction, and not its size. The other quantities are unchecked. No measured shift was compared for Hg. Measured with Ti alone, in other stacks: about +0.25 V for 1 nm of its oxide (Maeng et al., Applied Physics Letters 96, 082905, 2010).", "limits": "There is no silicon channel, gate metal or fixed charge, and the layer was put at the interface by hand. The potentials have no explicit long-range electrostatics. PET-MAD's energies favour large dipoles more than r²SCAN's do, so it probably exaggerates differences between layers. The slab's free faces can set its gap. The melt's height is fixed by an assumed volume for each oxide, which the added thickness mostly repeats.", "note": "This is one small glass. Its step scatters from glass to glass by 0.6 to 1.2 V, depending on the layer, so only the mean of many is a prediction. A state's shares are as the DFT code divides it among the atoms, and another division would give other shares.", "zero_of_the_shifts": "The blank only adds HfO₂ to HfO₂, which should shift nothing, yet its vacuum step lies 0.26 ± 0.05 V from that of the stack with no layer, for an unknown cause. So the zero of these shifts is unsure by about that much, and those from the blank were mostly more negative than the measured ones.", "threshold_shift_of_all_cells_V": {"mean": -0.39, "standard_error": 0.068, "cells": 112, "mean_from_the_stack_with_no_layer": -0.12}, "r2SCAN": {"vacuum_step_hafnia_less_silica_eV": -1.422, "slab_gap_eV": 2.816, "highest_filled_state_shares": {"O": 0.93, "Si": 0.01, "Hf": 0.03, "Ti": 0.03, "Hg": 0.0}, "lowest_empty_state_shares": {"O": 0.39, "Si": 0.0, "Hf": 0.04, "Ti": 0.22, "Hg": 0.35}, "threshold_shift_V": 0.156, "largest_force_left_eV_per_angstrom": 0.052, "dopants": {"Hg": {"effective_coordination_number": 3.67, "oxygen_bond_angstrom": 2.229, "share_of_its_oxygens_on_Si": 0.22, "share_of_its_oxygens_on_Hf": 0.56}, "Ti": {"effective_coordination_number": 4.36, "oxygen_bond_angstrom": 1.869, "share_of_its_oxygens_on_Si": 0.36, "share_of_its_oxygens_on_Hf": 0.55}}, "Si_O_Si_bridges": 42, "oxygens_on_one_Si": 12, "O_O_bonds": 0}, "structure_from_the_learned_potentials": {"cell_angstrom": [10.5, 10.5, 29.0], "elements": "O O Si O O O O O O Si Si O Si Si Si O O O Si O O O Si O O O Si Si O O Si O O O Si O Si O O Si O O O O O Si O Si O Si Si O O Si Si Si O O O O O Si O O O O Si Si O O O O Hf O O Hf Hf O O Hf O O O Hf O O O O O O O O O Hf O O O Hf Hf O O Hf O Hf O O Hf O Hf O Hf O O O Hf O Hf Hf O O O O O Hf Hf O Hf Hf Hf Hf O O O O O O Hf O O O O Hf O O O O O O O O O Ti Ti Ti Ti Hg O Ti O O O O Hg O O Ti", "tags": "0111101110000010111110111110000101101110001000100110001101101110110101012112212111112221121122221122211112222121211112222211211211111122112222221111111111111111111111", "positions_angstrom": [[4.499, 5.243, 8.108], [1.704, 2.256, 9.914], [3.11, 3.697, 14.431], [5.37, 0.246, 12.676], [1.025, 8.414, 10.222], [5.368, 9.921, 7.937], [4.22, 7.54, 17.49], [0.036, 0.213, 9.909], [10.002, 6.314, 10.694], [0.792, 3.009, 8.758], [7.914, 2.068, 6.484], [8.447, 5.785, 8.617], [2.76, 0.124, 5.743], [0.438, 2.083, 5.973], [8.8, 6.843, 9.764], [2.792, 8.955, 5.33], [0.742, 6.762, 13.106], [9.169, 8.355, 9.267], [10.105, 5.979, 12.274], [7.549, 6.891, 10.768], [9.404, 9.138, 11.767], [0.823, 3.657, 5.588], [2.576, 8.205, 10.499], [5.736, 2.831, 12.131], [5.809, 1.13, 9.94], [8.161, 3.618, 11.369], [0.926, 1.17, 10.883], [3.788, 9.513, 8.131], [1.086, 4.467, 8.039], [6.609, 2.054, 5.478], [2.963, 7.455, 6.161], [2.9, 6.666, 10.026], [4.731, 3.863, 5.853], [10.13, 5.96, 15.31], [4.305, 5.957, 9.585], [4.02, 1.155, 5.325], [4.841, 4.197, 12.124], [8.688, 6.206, 13.04], [7.596, 1.078, 11.797], [8.201, 5.135, 7.16], [9.337, 1.757, 5.73], [6.716, 5.608, 6.591], [10.32, 1.958, 11.797], [8.079, 3.522, 7.188], [2.84, 0.066, 7.362], [6.01, 0.874, 8.353], [5.297, 7.227, 9.818], [5.057, 2.26, 6.011], [9.622, 5.495, 6.39], [9.76, 3.379, 11.228], [7.33, 2.611, 12.305], [3.342, 8.028, 7.638], [1.396, 0.926, 5.283], [5.08, 5.308, 6.578], [2.211, 9.691, 13.006], [6.274, 7.843, 10.949], [7.493, 1.018, 7.674], [1.855, 0.392, 11.943], [5.822, 5.104, 13.027], [1.676, 6.366, 6.178], [4.62, 4.765, 10.64], [6.217, 0.317, 11.306], [9.966, 3.374, 9.622], [4.261, 6.503, 5.78], [3.422, 9.383, 9.714], [2.833, 8.488, 12.089], [0.707, 5.04, 6.527], [10.118, 9.194, 10.32], [0.707, 1.94, 7.555], [3.415, 3.975, 12.851], [5.08, 1.998, 7.624], [6.565, 9.384, 10.658], [9.056, 4.741, 22.178], [5.68, 7.678, 19.551], [5.615, 2.324, 19.931], [3.805, 2.154, 23.283], [7.305, 2.155, 23.285], [2.024, 10.204, 20.082], [5.554, 6.103, 23.658], [0.238, 6.448, 19.619], [3.942, 2.626, 18.113], [5.567, 5.103, 20.061], [9.035, 4.978, 20.081], [8.431, 6.504, 16.478], [0.301, 8.878, 21.902], [9.057, 3.299, 23.707], [3.804, 8.877, 21.899], [1.796, 5.211, 16.972], [5.642, 10.314, 19.862], [3.808, 6.155, 21.7], [7.396, 0.003, 17.855], [6.955, 6.516, 15.193], [7.299, 8.876, 21.9], [9.049, 9.99, 22.185], [7.302, 6.157, 21.7], [9.05, 0.855, 23.658], [2.034, 7.37, 19.24], [9.006, 3.839, 18.354], [5.552, 9.993, 22.188], [7.309, 3.627, 21.892], [2.054, 3.296, 23.701], [0.261, 0.767, 19.628], [3.776, 5.027, 15.218], [4.822, 0.59, 14.592], [7.304, 5.338, 18.025], [0.305, 6.157, 21.698], [5.557, 4.743, 22.176], [5.553, 0.858, 23.664], [0.301, 7.4, 23.288], [9.179, 7.595, 19.824], [3.803, 7.401, 23.288], [8.989, 10.324, 20.14], [9.049, 8.545, 23.712], [3.974, 5.138, 18.095], [5.612, 3.752, 18.547], [1.495, 3.736, 14.79], [7.444, 6.66, 19.627], [0.303, 2.154, 23.282], [2.052, 6.101, 23.654], [3.807, 3.625, 21.89], [2.053, 0.854, 23.655], [0.301, 0.906, 21.699], [9.275, 2.22, 19.531], [7.375, 1.118, 19.589], [7.299, 7.401, 23.289], [1.945, 4.927, 19.995], [5.604, 9.2, 17.817], [2.052, 9.988, 22.183], [3.811, 1.06, 19.562], [3.976, 6.597, 19.521], [5.509, 9.76, 15.933], [1.903, 2.096, 19.536], [3.846, 10.269, 18.033], [10.392, 10.175, 17.812], [3.81, 0.906, 21.701], [2.052, 8.544, 23.711], [2.252, 3.738, 18.425], [9.93, 5.756, 17.858], [7.3, 0.907, 21.702], [0.305, 3.626, 21.888], [5.55, 8.548, 23.717], [2.056, 4.74, 22.176], [9.053, 6.103, 23.656], [5.555, 3.301, 23.703], [6.23, 1.94, 15.564], [8.009, 2.704, 13.773], [5.966, 7.742, 12.541], [3.726, 2.289, 14.843], [0.021, 4.418, 12.196], [9.476, 8.29, 15.815], [3.175, 10.114, 14.193], [3.262, 6.232, 16.454], [7.899, 2.245, 15.518], [8.842, 9.687, 16.959], [6.926, 6.439, 13.402], [2.01, 9.083, 17.734], [7.295, 2.705, 18.042], [0.544, 7.63, 14.696], [8.74, 0.473, 15.472], [2.039, 7.512, 15.739], [0.412, 3.262, 17.618], [7.642, 8.025, 17.614], [9.128, 10.275, 13.446], [8.898, 3.82, 16.193], [0.858, 9.265, 13.857], [0.339, 4.418, 16.003]]}, "structure_after_r2SCAN": {"cell_angstrom": [10.5, 10.5, 29.0], "elements": "O O Si O O O O O O Si Si O Si Si Si O O O Si O O O Si O O O Si Si O O Si O O O Si O Si O O Si O O O O O Si O Si O Si Si O O Si Si Si O O O O O Si O O O O Si Si O O O O Hf O O Hf Hf O O Hf O O O Hf O O O O O O O O O Hf O O O Hf Hf O O Hf O Hf O O Hf O Hf O Hf O O O Hf O Hf Hf O O O O O Hf Hf O Hf Hf Hf Hf O O O O O O Hf O O O O Hf O O O O O O O O O Ti Ti Ti Ti Hg O Ti O O O O Hg O O Ti", "tags": "0111101110000010111110111110000101101110001000100110001101101110110101012112212111112221121122221122211112222121211112222211211211111122112222221111111111111111111111", "positions_angstrom": [[4.499, 5.243, 8.108], [1.769, 2.269, 9.881], [3.398, 3.542, 14.249], [5.59, 0.127, 12.634], [1.162, 8.295, 10.394], [5.368, 9.921, 7.937], [4.562, 7.336, 17.264], [0.267, 0.109, 9.915], [10.152, 6.155, 10.599], [0.792, 3.009, 8.758], [7.914, 2.068, 6.484], [8.447, 5.785, 8.617], [2.76, 0.124, 5.743], [0.438, 2.083, 5.973], [8.936, 6.781, 9.761], [2.792, 8.955, 5.33], [1.07, 6.69, 12.897], [9.358, 8.28, 9.28], [10.365, 5.888, 12.182], [7.724, 6.863, 10.829], [9.482, 9.091, 11.748], [0.823, 3.657, 5.588], [2.736, 8.162, 10.565], [5.916, 2.711, 12.082], [5.852, 1.095, 9.939], [8.344, 3.579, 11.519], [1.108, 1.126, 10.871], [3.788, 9.513, 8.131], [1.086, 4.467, 8.039], [6.609, 2.054, 5.478], [2.963, 7.455, 6.161], [3.085, 6.628, 10.116], [4.731, 3.863, 5.853], [10.508, 5.784, 15.099], [4.452, 5.921, 9.589], [4.02, 1.155, 5.325], [5.082, 4.102, 12.01], [9.006, 6.201, 13.008], [7.776, 1.009, 11.668], [8.201, 5.135, 7.16], [9.337, 1.757, 5.73], [6.716, 5.608, 6.591], [10.467, 1.858, 11.79], [8.079, 3.522, 7.188], [2.84, 0.066, 7.362], [6.01, 0.874, 8.353], [5.479, 7.172, 9.764], [5.057, 2.26, 6.011], [9.622, 5.495, 6.39], [9.912, 3.291, 11.263], [7.496, 2.48, 12.317], [3.342, 8.028, 7.638], [1.396, 0.926, 5.283], [5.08, 5.308, 6.578], [2.435, 9.693, 13.003], [6.419, 7.809, 10.911], [7.493, 1.018, 7.674], [2.086, 0.4, 11.935], [6.095, 5.021, 12.867], [1.676, 6.366, 6.178], [4.868, 4.682, 10.537], [6.385, 0.256, 11.236], [9.979, 3.312, 9.644], [4.261, 6.503, 5.78], [3.473, 9.363, 9.717], [3.109, 8.501, 12.114], [0.707, 5.04, 6.527], [10.283, 9.121, 10.355], [0.707, 1.94, 7.555], [3.634, 3.874, 12.677], [5.08, 1.998, 7.624], [6.715, 9.334, 10.56], [9.409, 4.549, 21.923], [6.031, 7.454, 19.312], [6.008, 2.124, 19.644], [4.157, 1.962, 23.028], [7.657, 1.963, 23.03], [2.389, 10.013, 19.82], [5.906, 5.911, 23.403], [0.614, 6.285, 19.37], [4.277, 2.426, 17.897], [5.901, 4.872, 19.801], [9.377, 4.794, 19.839], [8.747, 6.231, 16.204], [0.653, 8.685, 21.647], [9.41, 3.106, 23.452], [4.157, 8.684, 21.644], [2.121, 5.023, 16.75], [5.96, 10.107, 19.651], [4.161, 5.963, 21.444], [7.71, -0.265, 17.686], [7.197, 6.366, 15.016], [7.651, 8.683, 21.645], [9.402, 9.797, 21.93], [7.655, 5.964, 21.444], [9.402, 0.663, 23.402], [2.405, 7.189, 18.982], [9.38, 3.649, 18.146], [5.905, 9.801, 21.933], [7.662, 3.434, 21.636], [2.406, 3.104, 23.446], [0.62, 0.556, 19.379], [4.075, 4.881, 14.994], [5.098, 0.414, 14.542], [7.646, 5.106, 17.786], [0.657, 5.965, 21.443], [5.91, 4.551, 21.921], [5.906, 0.666, 23.409], [0.654, 7.208, 23.033], [9.55, 7.406, 19.602], [4.156, 7.209, 23.033], [9.344, 10.119, 19.893], [9.401, 8.352, 23.457], [4.317, 4.93, 17.835], [5.968, 3.542, 18.269], [1.79, 3.518, 14.596], [7.821, 6.462, 19.367], [0.655, 1.961, 23.026], [2.405, 5.909, 23.399], [4.159, 3.433, 21.634], [2.405, 0.662, 23.4], [0.653, 0.714, 21.443], [9.629, 2.009, 19.297], [7.742, 0.902, 19.354], [7.652, 7.208, 23.034], [2.306, 4.733, 19.744], [5.931, 8.968, 17.618], [2.405, 9.796, 21.928], [4.152, 0.856, 19.31], [4.322, 6.375, 19.278], [5.888, 9.489, 15.721], [2.232, 1.903, 19.28], [4.207, 10.087, 17.766], [10.739, 9.914, 17.597], [4.163, 0.714, 21.445], [2.405, 8.352, 23.455], [2.595, 3.54, 18.18], [10.284, 5.566, 17.631], [7.653, 0.714, 21.446], [0.657, 3.434, 21.632], [5.902, 8.355, 23.462], [2.409, 4.548, 21.921], [9.406, 5.911, 23.401], [5.908, 3.108, 23.448], [6.4, 1.712, 15.676], [8.076, 2.448, 13.818], [6.099, 7.696, 12.496], [4.071, 2.181, 14.687], [0.261, 4.321, 12.161], [9.747, 8.078, 15.588], [3.352, 10.08, 14.247], [3.573, 6.058, 16.24], [8.07, 2.036, 15.595], [9.162, 9.407, 16.82], [7.179, 6.384, 13.223], [2.385, 8.922, 17.376], [7.703, 2.476, 17.754], [0.833, 7.494, 14.51], [8.974, 0.311, 15.43], [2.337, 7.375, 15.564], [0.741, 3.055, 17.384], [8.023, 7.752, 17.426], [9.291, 10.156, 13.453], [9.193, 3.721, 15.992], [1.068, 9.191, 13.77], [0.647, 4.224, 15.792]]}, "run_times": ["melt and quench of 2 cells with the learned potential PET-MAD, 64 runs (166 atoms): 3,304 to 5,383 s each on 4 vCPUs (AMD EPYC, Intel Xeon).", "r²SCAN relaxation, 123 runs (166 atoms): 114 to 1,283 s each on 16 vCPUs (AMD EPYC, Intel Xeon).", "HSE06 single point, 4 runs (166 atoms): 434 to 530 s each on 16 vCPUs (AMD EPYC)."]}